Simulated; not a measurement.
{"formula": "PtSnSb", "space_group": "P2_1/c", "property": "relaxed structure and formation energy", "method": {"name": "r²SCAN", "program": "our DFT code", "known_error": "On compounds other than oxides and halides in our tests, it missed measured formation enthalpies by 0.06 eV per atom and volumes by 1.6% on average. Its competing phases and elements may have used any of our builds. Put on one zero, their energies agreed within 0.13 meV per atom in nine of ten, but about one magnetic run in fifty ended in another state."}, "notes": ["A learned potential took the relaxation's first steps, and DFT finished it. No distortion of lower symmetry was looked for, except any that an order of spins or orbitals brings, so the crystal may be unstable against one.", "The values with spin–orbit coupling rest on a further run, with no atom moved. All the others leave it out. In our tests on six compounds, our DFT code and VASP differed by 0.01 eV per atom on average in the coupling's effect on the formation energy.", "The hull is built from a list of measured and predicted phases of these elements, in the same method. Most of those were relaxed by a learned potential and then loosely by DFT, which in a few left the potential's cell as it was.", "In our tests the cohesive energies of 22 transition metals missed by 0.4 eV per atom on average, and a compound carries its elements' errors in proportion.", "The states at the Fermi level are averaged over about 0.1 eV.", "The formation energy is relative to fcc Pt, grey Sn and rhombohedral Sb.", "r²SCAN puts grey tin, the reference for Sn, about 0.1 eV per atom too far below white tin, the metal (against the real difference in Mehl et al., arXiv:2010.07168). So a metal's formation energy can be about 0.1 eV too high for each Sn atom, as our fit to measured intermetallics also finds, with a wide scatter. That changes its energy above the hull only where elemental Sn is a competing phase."], "structure": {"cell": {"a": 6.68, "b": 6.737, "c": 6.692, "beta": 110.29}, "sites": [["Pt", "4e", 0.2441, 0.0015, 0.2467], ["Sn", "4e", 0.3529, 0.6429, 0.1451], ["Sb", "4e", 0.1539, 0.1344, 0.8473]], "relaxed_in": "r²SCAN", "before_relaxation": {"source": "a calculated one from the Alexandria database", "space_group": "P2_1/c", "cell": {"a": 6.746, "b": 6.783, "c": 6.748, "beta": 111.01}, "sites": [["Pt", "4e", 0.2416, 0.0025, 0.2423], ["Sn", "4e", 0.3537, 0.6439, 0.1429], ["Sb", "4e", 0.1547, 0.1336, 0.8433]]}}, "values": {"formation_energy_eV_per_atom": -0.491, "energy_above_hull_meV_per_atom": 0, "cohesive_energy_eV_per_atom": 4.32, "band_gap_eV": 0.0, "states_at_fermi_level_per_eV_per_atom": 0.32, "unenhanced_sommerfeld_coefficient_mJ_per_K2_per_mol_of_atoms": 0.76, "density_g_per_cm3": 10.24, "volume_Å3_per_atom": 23.54, "magnetic_order": "none", "formation_energy_with_spin_orbit_eV_per_atom": -0.474, "band_gap_with_spin_orbit_eV": 0.0, "states_at_fermi_level_with_spin_orbit_per_eV_per_atom": 0.32, "dimensions_of_bonding": 3, "is_polar": false, "nearest_neighbours_Å": {"Pt–Sb": 2.67, "Pt–Sn": 2.68}, "neighbours": {"Pt": "3 Sb (2 at 2.67 and 1 at 2.68 Å) and 3 Sn (1 at 2.68, 1 at 2.69 and 1 at 2.71 Å)", "Sn": "3 Pt (1 at 2.68, 1 at 2.69 and 1 at 2.71 Å) and 1 Sb at 2.89 Å", "Sb": "3 Pt (2 at 2.67 and 1 at 2.68 Å) and 1 Sn at 2.89 Å"}, "shortest_distances_of_other_pairs_Å": {"Sn–Sn": 3.64, "Sb–Sb": 3.69, "Pt–Pt": 3.75}, "lowest_mixture_of_other_formulas": [{"formula": "Pt3SnSb5", "space_group": "P2/m", "share_of_atoms": 0.6, "formation_energy_eV_per_atom": -0.521, "structure_is_by_analogy": true}, {"formula": "PtSn2", "space_group": "Fm-3m", "share_of_atoms": 0.4, "formation_energy_eV_per_atom": -0.438, "structure_is_from": "the Materials Project"}], "energy_above_that_mixture_meV_per_atom": -3}, "notes_on_the_results": {"notes": ["Another structure of this formula, one built by analogy with a form of PtSiSb, in space group Pbca, lies 14 meV per atom above the crystal.", "The relaxed crystal is itself among the listed phases, one from Alexandria.", "No lower state came from starting with parallel spins."]}, "run_times": {"relaxation_and_ground_state": ["The learned potential PET-MAD, first guess at the structure, which DFT may not use (12 atoms): 17 s on 4 vCPUs (AMD EPYC).", "Our DFT code, r²SCAN single point, 2 runs (12 atoms): 17 s (36 k-points, spin-polarised) and 19 s (126 k-points, light settings) on 4 vCPUs (AMD EPYC).", "Our DFT code, r²SCAN single point, 3 runs (12 atoms): from 10 s (126 k-points, spin-polarised, light settings) to 17 s (336 k-points) on 16 vCPUs (AMD EPYC), summing to 41 s.", "Our DFT code, r²SCAN relaxation, 2 runs (12 atoms): 19 s (150 k-points, 7 steps) and 28 s (336 k-points, 6 steps) on 16 vCPUs (AMD EPYC).", "Our DFT code, r²SCAN single point with band energies (12 atoms, 150 k-points, bands at 246 k-points): 19 s on 16 vCPUs (AMD EPYC).", "Our DFT code, r²SCAN single point with density of states (12 atoms, 72 k-points, 576-point k-mesh for the density of states): 12 s on 16 vCPUs (AMD EPYC).", "Our DFT code, r²SCAN+SOC single point with density of states (12 atoms, 72 k-points, 576-point k-mesh for the density of states): 55 s on 16 vCPUs (AMD EPYC).", "Together these used 50 vCPU-minutes."]}}